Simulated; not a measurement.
{"material": "amorphous SiO₂/largely crystalline HfO₂ with an oxide layer of 50% Al and 50% La", "family": "dipole layers between amorphous silica and largely crystalline hafnia", "design": {"dopant": "Al", "codopant": "La", "share": 50}, "added_cations_1e14_per_cm2": {"Al": 3.63, "La": 3.63}, "method": "Learned potentials made this structure. NEP89 quenched the two films, and PET-MAD relaxed them, and then, with every mass set to 25 u, melted the middle of the stack at 5000 K, held it at 3200 K for 4.5 ps, cooled it to 1400 K in 9 ps and then to 100 K, and relaxed it. r²SCAN at 500 eV (PAW, Γ point, dipole correction) then relaxed it for up to 12 steps, towards 0.12 eV/Å. Atoms tagged 0 stayed where the potentials put them, and those tagged 2 moved as one body. The undoped stacks' and crystalline oxides' values were calculated beforehand in the DFT code, with the same PAW files. A threshold shift is the vacuum step of a blank, which is the same stack with a layer of HfO₂, less this stack's.", "check_against_measurements": "This method missed its check: for six elements, differences between mean shifts were 0.32 V off, where 0.25 was allowed and predicting no change gives 0.44. That supports a large change's direction, and not its size. The other quantities are unchecked. Measured with Al alone, in other stacks: +40 mV for each 10¹⁴/cm² (Suarez-Segovia et al., IEEE Electron Device Letters), and +0.12 V for 0.56 nm of its oxide (Zheng et al., IEEE Transactions on Electron Devices, 2022).", "limits": "There is no silicon channel, gate metal or fixed charge, and the layer was put at the interface by hand. The potentials have no explicit long-range electrostatics. PET-MAD's energies favour large dipoles more than r²SCAN's do, so it probably exaggerates differences between layers. The slab's free faces can set its gap. The melt's height is fixed by an assumed volume for each oxide, which the added thickness mostly repeats.", "note": "This is one small glass. Its step scatters from glass to glass by 0.6 to 1.2 V, depending on the layer, so only the mean of many is a prediction. A state's shares are as the DFT code divides it among the atoms, and another division would give other shares.", "zero_of_the_shifts": "The blank only adds HfO₂ to HfO₂, which should shift nothing, yet its vacuum step lies 0.26 ± 0.05 V from that of the stack with no layer, for an unknown cause. So the zero of these shifts is unsure by about that much, and those from the blank were mostly more negative than the measured ones.", "threshold_shift_of_all_cells_V": {"mean": -0.405, "standard_error": 0.08, "cells": 128, "mean_from_the_stack_with_no_layer": -0.14}, "r2SCAN": {"vacuum_step_hafnia_less_silica_eV": -1.749, "slab_gap_eV": 4.235, "highest_filled_state_shares": {"Si": 0.04, "O": 0.94, "Hf": 0.0, "Al": 0.0, "La": 0.02}, "lowest_empty_state_shares": {"Si": 0.0, "O": 0.4, "Hf": 0.6, "Al": 0.0, "La": 0.0}, "threshold_shift_V": 0.344, "largest_force_left_eV_per_angstrom": 0.736, "dopants": {"Al": {"effective_coordination_number": 3.9, "oxygen_bond_angstrom": 1.76, "share_of_its_oxygens_on_Si": 0.14, "share_of_its_oxygens_on_Hf": 0.71}, "La": {"effective_coordination_number": 4.79, "oxygen_bond_angstrom": 2.367, "share_of_its_oxygens_on_Si": 0.32, "share_of_its_oxygens_on_Hf": 0.58}}, "Si_O_Si_bridges": 45, "oxygens_on_one_Si": 6, "O_O_bonds": 0}, "structure_from_the_learned_potentials": {"cell_angstrom": [10.5, 10.5, 29.0], "elements": "Si O Si O O Si Si O Si O O O O Si O Si O O O O Si O Si O O Si Si Si O O O O Si O O Si O O O Si O O O Si O Si O O O O O O O Si Si O O O O O O O Si Si Si O Si O O Si O O O Hf O O O Hf Hf O Hf O O O O O O O O O O Hf O O O Hf O O O Hf O O O O O Hf O O O Hf O Hf O Hf Hf O Hf O O O O O Hf Hf O Hf Hf O O O Hf O Hf Hf O O Hf O O O Hf O Hf Hf Al O La O O La O Al O Al La O O O O O O La Al O", "tags": "00001100011011111111101000011110101011010100110101001100111000000000110012211121221212212221111111212211222122122122121112221111221221122122211111111111111111111111", "positions_angstrom": [[4.75, 7.036, 8.661], [2.42, 5.132, 5.915], [0.911, 1.338, 6.18], [9.968, 1.146, 5.411], [8.296, 0.461, 11.9], [7.375, 5.691, 9.41], [4.015, 5.354, 6.293], [6.361, 6.863, 8.871], [9.177, 10.267, 5.844], [10.109, 8.028, 9.745], [5.582, 0.769, 11.842], [8.077, 5.046, 8.014], [10.479, 1.944, 12.119], [4.212, 0.644, 10.976], [6.5, 4.757, 10.466], [10.312, 9.018, 13.196], [2.971, 4.447, 10.243], [9.645, 7.675, 12.508], [4.532, 0.74, 9.393], [2.078, 8.56, 9.754], [1.586, 4.682, 9.405], [4.184, 5.686, 7.902], [3.15, 8.25, 10.942], [8.884, 2.545, 8.126], [4.571, 6.675, 5.505], [6.017, 2.934, 6.268], [1.333, 4.062, 6.509], [7.028, 1.311, 11.377], [2.846, 7.591, 12.409], [4.666, 3.79, 12.147], [3.624, 9.728, 11.377], [9.097, 10.41, 7.484], [0.364, 3.486, 11.824], [2.568, 8.235, 5.524], [3.174, 1.853, 11.26], [8.727, 3.839, 7.153], [0.266, 9.909, 11.928], [7.048, 1.258, 9.752], [7.56, 3.459, 6.063], [9.823, 6.994, 10.972], [10.188, 4.301, 6.515], [7.202, 2.791, 11.98], [1.618, 2.688, 5.674], [0.97, 7.788, 8.877], [1.332, 6.187, 8.853], [9.85, 0.628, 11.444], [4.386, 8.223, 7.601], [9.955, 4.255, 12.895], [6.209, 0.022, 7.52], [9.882, 0.72, 9.868], [0.701, 8.116, 7.342], [10.209, 9.089, 5.324], [0.443, 3.784, 10.229], [3.246, 3.456, 11.482], [6.171, 10.5, 5.89], [0.667, 1.459, 7.78], [8.5, 6.231, 10.455], [1.928, 3.745, 12.457], [4.224, 7.319, 10.163], [5.818, 1.536, 5.428], [7.659, 10.104, 5.314], [1.819, 3.884, 8.03], [4.148, 8.184, 5.978], [5.887, 1.155, 8.63], [1.2, 8.951, 6.038], [4.926, 4.071, 5.875], [9.696, 1.158, 8.37], [5.078, 9.391, 5.389], [9.935, 7.825, 16.24], [6.29, 4.168, 11.997], [1.77, 10.483, 6.05], [5.759, 2.565, 7.839], [9.397, 9.815, 14.215], [4.262, 2.563, 23.262], [0.262, 9.567, 21.673], [3.072, 3.501, 16.403], [6.56, 4.793, 13.439], [2.568, 9.667, 18.926], [6.928, 7.813, 22.159], [1.405, 0.699, 20.04], [4.265, 6.062, 23.261], [3.119, 0.814, 23.684], [9.305, 0.93, 19.769], [5.561, 7.812, 23.631], [3.047, 0.761, 17.126], [0.264, 6.065, 21.673], [5.513, 9.566, 21.675], [1.305, 2.787, 18.032], [0.31, 4.313, 23.628], [8.038, 2.563, 21.87], [8.041, 6.064, 21.868], [2.614, 4.404, 18.186], [4.071, 9.436, 14.579], [0.534, 9.776, 17.993], [1.484, 4.467, 19.971], [4.577, 0.004, 16.126], [8.671, 0.053, 16.62], [0.676, 1.362, 15.645], [8.369, 4.313, 23.681], [10.488, 5.965, 19.568], [5.51, 2.564, 21.675], [3.121, 7.814, 23.683], [5.96, 9.875, 17.512], [1.416, 8.155, 19.976], [0.259, 2.562, 21.671], [9.514, 2.562, 23.258], [3.118, 4.314, 23.686], [6.544, 5.834, 17.865], [5.56, 4.312, 23.631], [9.517, 9.562, 23.262], [2.809, 6.835, 15.146], [9.514, 6.062, 23.258], [0.312, 0.814, 23.63], [7.876, 0.934, 18.232], [1.677, 4.314, 22.157], [2.791, 9.564, 21.871], [10.402, 9.921, 16.001], [5.513, 6.063, 21.674], [6.539, 7.618, 19.948], [6.404, 2.49, 18.076], [6.625, 4.376, 19.987], [8.371, 0.815, 23.686], [4.264, 9.564, 23.26], [6.927, 0.813, 22.16], [6.652, 0.881, 20.068], [10.075, 9.489, 19.73], [5.331, 6.006, 19.445], [4.172, 0.532, 19.506], [2.788, 2.564, 21.873], [2.792, 6.062, 21.871], [5.162, 2.288, 19.65], [5.561, 0.815, 23.632], [1.677, 0.813, 22.156], [7.845, 4.197, 18.228], [9.391, 4.266, 19.787], [8.039, 9.564, 21.877], [1.679, 7.813, 22.157], [9.107, 2.561, 17.907], [8.37, 7.811, 23.685], [0.312, 7.815, 23.629], [6.927, 4.313, 22.157], [4.131, 4.017, 19.403], [5.712, 9.492, 19.557], [0.028, 2.495, 19.549], [10.421, 6.186, 16.566], [0.623, 6.11, 11.285], [7.894, 7.81, 17.572], [8.017, 9.533, 19.0], [0.093, 4.963, 15.379], [9.359, 3.068, 14.94], [9.376, 7.585, 19.569], [2.908, 8.295, 14.084], [9.253, 5.704, 17.774], [2.849, 7.079, 16.899], [1.12, 5.925, 13.493], [1.353, 6.131, 17.671], [3.9, 6.023, 17.843], [7.651, 3.931, 16.121], [4.111, 8.344, 19.438], [5.318, 1.624, 15.345], [1.133, 8.686, 14.133], [5.478, 3.809, 15.357], [2.006, 2.038, 16.593], [2.908, 8.768, 17.129]]}, "structure_after_r2SCAN": {"cell_angstrom": [10.5, 10.5, 29.0], "elements": "Si O Si O O Si Si O Si O O O O Si O Si O O O O Si O Si O O Si Si Si O O O O Si O O Si O O O Si O O O Si O Si O O O O O O O Si Si O O O O O O O Si Si Si O Si O O Si O O O Hf O O O Hf Hf O Hf O O O O O O O O O O Hf O O O Hf O O O Hf O O O O O Hf O O O Hf O Hf O Hf Hf O Hf O O O O O Hf Hf O Hf Hf O O O Hf O Hf Hf O O Hf O O O Hf O Hf Hf Al O La O O La O Al O Al La O O O O O O La Al O", "tags": "00001100011011111111101000011110101011010100110101001100111000000000110012211121221212212221111111212211222122122122121112221111221221122122211111111111111111111111", "positions_angstrom": [[4.75, 7.036, 8.661], [2.42, 5.132, 5.915], [0.911, 1.338, 6.18], [9.968, 1.146, 5.411], [8.356, 0.612, 11.848], [7.379, 5.699, 9.38], [4.015, 5.354, 6.293], [6.361, 6.863, 8.871], [9.177, 10.267, 5.844], [10.07, 8.031, 9.668], [5.644, 0.728, 11.839], [8.077, 5.046, 8.014], [10.628, 2.044, 11.988], [4.247, 0.688, 11.005], [6.461, 4.746, 10.386], [10.043, 9.148, 13.105], [3.054, 4.416, 10.216], [9.093, 8.095, 12.289], [4.53, 0.817, 9.418], [2.057, 8.625, 9.715], [1.669, 4.688, 9.393], [4.184, 5.686, 7.902], [3.117, 8.305, 10.908], [8.884, 2.545, 8.126], [4.571, 6.675, 5.505], [6.017, 2.934, 6.268], [1.333, 4.062, 6.509], [7.046, 1.363, 11.352], [2.804, 7.709, 12.391], [4.65, 4.043, 12.237], [3.6, 9.785, 11.32], [9.097, 10.41, 7.484], [0.406, 3.611, 11.88], [2.568, 8.235, 5.524], [3.3, 1.945, 11.39], [8.727, 3.839, 7.153], [0.294, 9.999, 11.94], [7.055, 1.316, 9.734], [7.56, 3.459, 6.063], [9.657, 7.181, 11.009], [10.188, 4.301, 6.515], [7.11, 2.846, 11.997], [1.618, 2.688, 5.674], [0.97, 7.788, 8.877], [1.395, 6.215, 8.976], [9.92, 0.736, 11.42], [4.386, 8.223, 7.601], [9.951, 4.341, 12.911], [6.209, 0.022, 7.52], [9.914, 0.696, 9.842], [0.701, 8.116, 7.342], [10.209, 9.089, 5.324], [0.488, 4.006, 10.309], [3.269, 3.542, 11.549], [6.171, 10.5, 5.89], [0.667, 1.459, 7.78], [8.463, 6.236, 10.443], [1.967, 3.879, 12.502], [4.19, 7.342, 10.148], [5.818, 1.536, 5.428], [7.659, 10.104, 5.314], [1.819, 3.884, 8.03], [4.148, 8.184, 5.978], [5.887, 1.155, 8.63], [1.2, 8.951, 6.038], [4.926, 4.071, 5.875], [9.696, 1.158, 8.37], [5.078, 9.391, 5.389], [8.932, 8.901, 16.192], [6.287, 4.258, 11.929], [1.77, 10.483, 6.05], [5.759, 2.565, 7.839], [9.303, 10.175, 14.05], [3.283, 3.572, 22.999], [-0.718, 10.576, 21.41], [2.051, 4.524, 16.031], [6.677, 4.964, 13.304], [1.588, 10.83, 18.581], [5.949, 8.822, 21.896], [0.469, 1.721, 19.787], [3.285, 7.071, 22.998], [2.14, 1.823, 23.42], [8.379, 1.935, 19.501], [4.582, 8.821, 23.368], [2.055, 1.683, 16.845], [-0.715, 7.074, 21.41], [4.533, 10.575, 21.412], [0.427, 3.747, 17.796], [-0.67, 5.322, 23.365], [7.059, 3.572, 21.607], [7.061, 7.073, 21.605], [1.662, 5.4, 17.935], [3.4, 10.072, 14.282], [-0.433, 10.831, 17.748], [0.552, 5.505, 19.682], [3.546, 0.736, 15.842], [7.666, 1.27, 16.127], [-0.25, 2.348, 15.397], [7.389, 5.323, 23.418], [9.578, 7.065, 19.279], [4.53, 3.574, 21.412], [2.141, 8.823, 23.42], [4.943, 10.711, 17.222], [0.35, 9.096, 19.678], [-0.72, 3.571, 21.407], [8.534, 3.571, 22.995], [2.138, 5.323, 23.423], [5.619, 6.794, 17.678], [4.58, 5.322, 23.368], [8.537, 10.572, 22.998], [2.638, 7.425, 15.187], [8.534, 7.071, 22.995], [-0.667, 1.824, 23.367], [6.994, 1.961, 17.927], [0.698, 5.323, 21.894], [1.811, 10.574, 21.608], [9.42, 11.0, 15.808], [4.533, 7.072, 21.411], [5.491, 8.664, 19.671], [5.536, 3.474, 17.788], [5.681, 5.289, 19.756], [7.391, 1.824, 23.422], [3.285, 10.573, 22.997], [5.948, 1.823, 21.897], [5.733, 1.841, 19.781], [9.092, 10.438, 19.472], [4.432, 6.918, 19.25], [3.22, 1.647, 19.182], [1.808, 3.574, 21.609], [1.812, 7.072, 21.608], [4.297, 3.316, 19.369], [4.581, 1.824, 23.369], [0.697, 1.822, 21.893], [6.97, 5.215, 17.998], [8.481, 5.299, 19.538], [7.06, 10.573, 21.614], [0.699, 8.823, 21.894], [8.226, 3.577, 17.642], [7.39, 8.82, 23.422], [-0.668, 8.824, 23.366], [5.947, 5.323, 21.894], [3.186, 4.938, 19.088], [4.68, 10.522, 19.276], [-0.908, 3.514, 19.283], [9.507, 7.262, 16.249], [0.448, 6.447, 11.6], [6.855, 8.752, 17.278], [7.164, 10.546, 18.576], [-0.877, 6.049, 15.044], [8.405, 4.087, 14.656], [8.306, 8.546, 19.417], [2.557, 8.648, 13.896], [8.383, 6.707, 17.497], [2.096, 8.037, 16.723], [1.05, 6.02, 13.72], [0.503, 7.15, 17.274], [2.921, 7.086, 17.925], [6.676, 4.977, 15.968], [3.002, 9.56, 19.194], [4.299, 2.423, 15.152], [0.743, 8.485, 13.975], [4.67, 4.539, 15.113], [1.078, 3.015, 16.323], [1.978, 9.75, 16.774]]}, "run_times": ["melt and quench of 2 cells with the learned potential PET-MAD, 64 runs (164 atoms): 2,289 to 4,539 s each on 4 vCPUs (AMD EPYC, Intel Xeon).", "r²SCAN relaxation, 128 runs (164 atoms): 127 to 995 s each on 16 vCPUs (AMD EPYC, Intel Xeon).", "HSE06 single point, 4 runs (164 atoms): 463 to 758 s each on 16 vCPUs (AMD EPYC)."]}